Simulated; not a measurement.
{"material": "amorphous Hf₂La₂O₇ on InGaP₂", "family": "amorphous insulators on silicon, germanium and other cubic channels", "design": {"channel": "InGaP2", "host": "La", "guest": "Hf", "share": 0.5, "nitrogen": 0}, "what": "one periodic stack of amorphous Hf₂La₂O₇ and InGaP₂(001), with two interfaces", "formula": "Ga24Hf22In24La22O89P40", "method": "A stack is periodic, with two abrupt interfaces on InGaP₂(001), and has no native oxide, interlayer, hydrogen or fixed charge. Both of the channel's faces end in Ga and In. The insulator has just enough extra anions to take the electrons of the faces' cut bonds. The channel is an unstrained, ordered cell of eight atoms, and not a random alloy. The insulator was melted and quenched between the faces by the learned potential PET-MAD, with every mass set to 25 u, under restraints that keep the channel whole, its back bonds free of anions, the anions apart and the film unpolarised. Then r²SCAN relaxed it for up to about eight steps at one k-point, with the channel's inner planes held, and lined up the two sides by the potentials at their atoms. The insulator's edges are medians over 6 cells of the glass alone, which PET-MAD quenched and r²SCAN relaxed. They are from PBE0 with 1/ε∞ of exact exchange, in one snapshot of PET-MAD's zero-point and 300 K vibrations. The channel's edges are HSE06's at r²SCAN's lattice, with the valence edge raised as spin–orbit coupling raises r²SCAN's. The code is our DFT code, but for the channel's lattice and spin–orbit shift and the glass's ε∞, which are VASP's.", "check_against_measurements": {"summary": "This method failed its check, against internal photoemission from one group on 12 channels and photoemission from seven groups on silicon. Between channels, a change in the insulator's conduction edge over the channel's valence edge was 0.68 eV off (root mean square), where 0.5 was allowed and predicting no change gives 0.70. A change of insulator was 0.69 eV off for electrons, against 0.64, and 0.87 for holes, against 0.92. Without silica, both were about twice as far off as predicting no change. Against internal photoemission, the conduction edges of insulators other than silica lay 0.5 eV too low on silicon, on average, and 0.5 eV too high on germanium. Barriers for holes were 0.7 eV too high on average, and Al₂O₃'s and HfO₂'s on silicon 0.9 to 2.3 eV too high. Nine of the alloy channels weren't compared, SiGe among them. The channel's gap, which the barrier for electrons subtracts, is unchecked, as are the density, the permittivity and the bonds.", "properties": {}}, "caveats": ["The potential feels no long-range field, and it sets where the ions near the interface end up, and so the interface's dipole. Melting eight pairs again in r²SCAN moved their mean barriers by up to 0.7 eV, and the standard errors leave that out.", "A stack has a gap if r²SCAN gives it over 0.3 eV at its one k-point. The others are averaged in, and the mean is unsound if they are the majority.", "By our own rule, a cell is partly crystallised if its cations' strongest Bragg peak is over half a perfect crystal's. Glassy ones have 0.15 to 0.4 of it, and some lie between.", "The hybrid's gaps of these glasses can miss those of real films by about 2 eV either way. Silica's is 9.9 eV against a measured 8.9 (Afanas'ev and Stesmans, 2000)."], "this_stack": {"electron_barrier_ev": 1.59, "hole_barrier_ev": 2.431, "r2scan_gap_at_one_k_point_ev": 1.776}, "mean_of_all_stacks": {"electron_barrier_ev": 1.782, "hole_barrier_ev": 2.241, "percent_with_a_gap": 100.0}, "partly_crystallised": false, "strongest_bragg_peak_of_the_cations": 0.255, "mean_atom_of_the_channel_faces": {"bonds_to_insulator_anions": 2.25, "bonds_to_insulator_cations": 0.125, "bonds_along_the_face": 0.0, "share_with_under_four_bonds": 0.0}, "largest_force_left_ev_angstrom": 0.08, "quench_ps": 14.1, "structure_from_learned_potential": {"lattice_angstrom": [[11.355, 0.0, 0.0], [0.0, 11.355, 0.0], [0.0, 0.0, 31.789]], "sites_fractional": [["Ga", 0.0169, 0.996, 0.45], ["In", 0.2054, 0.2486, 0.4588], ["Ga", 0.0195, 0.5305, 0.4409], ["In", 0.2839, 0.7502, 0.4416], ["Ga", 0.4812, 0.0086, 0.4354], ["In", 0.734, 0.2104, 0.4551], ["Ga", 0.5448, 0.4883, 0.4419], ["In", 0.7266, 0.7586, 0.4518], ["P", 0.1095, 0.3768, 0.4036], ["P", 0.3646, 0.1503, 0.4035], ["P", 0.127, 0.8726, 0.4033], ["P", 0.4128, 0.6158, 0.4014], ["P", 0.6374, 0.3534, 0.4003], ["P", 0.8905, 0.1193, 0.4074], ["P", 0.6094, 0.8782, 0.3988], ["P", 0.8788, 0.6451, 0.4042], ["Ga", 0.997, 0.2475, 0.3585], ["In", 0.2508, 0.006, 0.3578], ["Ga", 0.0041, 0.7557, 0.3581], ["In", 0.255, 0.5002, 0.3591], ["Ga", 0.4981, 0.2514, 0.3574], ["In", 0.7547, 0.0024, 0.3578], ["Ga", 0.5036, 0.7504, 0.3548], ["In", 0.7561, 0.5047, 0.3581], ["P", 0.1144, 0.125, 0.3125], ["P", 0.3856, 0.375, 0.3125], ["P", 0.1144, 0.625, 0.3125], ["P", 0.3856, 0.875, 0.3125], ["P", 0.6144, 0.125, 0.3125], ["P", 0.8856, 0.375, 0.3125], ["P", 0.6144, 0.625, 0.3125], ["P", 0.8856, 0.875, 0.3125], ["Ga", 0.0, 0.0, 0.2679], ["In", 0.25, 0.25, 0.2679], ["Ga", 0.0, 0.5, 0.2679], ["In", 0.25, 0.75, 0.2679], ["Ga", 0.5, 0.0, 0.2679], ["In", 0.75, 0.25, 0.2679], ["Ga", 0.5, 0.5, 0.2679], ["In", 0.75, 0.75, 0.2679], ["P", 0.1144, 0.375, 0.2232], ["P", 0.3856, 0.125, 0.2232], ["P", 0.1144, 0.875, 0.2232], ["P", 0.3856, 0.625, 0.2232], ["P", 0.6144, 0.375, 0.2232], ["P", 0.8856, 0.125, 0.2232], ["P", 0.6144, 0.875, 0.2232], ["P", 0.8856, 0.625, 0.2232], ["Ga", 0.0, 0.25, 0.1786], ["In", 0.25, 0.0, 0.1786], ["Ga", 0.0, 0.75, 0.1786], ["In", 0.25, 0.5, 0.1786], ["Ga", 0.5, 0.25, 0.1786], ["In", 0.75, 0.0, 0.1786], ["Ga", 0.5, 0.75, 0.1786], ["In", 0.75, 0.5, 0.1786], ["P", 0.1144, 0.125, 0.1339], ["P", 0.3856, 0.375, 0.1339], ["P", 0.1144, 0.625, 0.1339], ["P", 0.3856, 0.875, 0.1339], ["P", 0.6144, 0.125, 0.1339], ["P", 0.8856, 0.375, 0.1339], ["P", 0.6144, 0.625, 0.1339], ["P", 0.8856, 0.875, 0.1339], ["Ga", 0.0096, 0.992, 0.0891], ["In", 0.2508, 0.2479, 0.0856], ["Ga", 0.0024, 0.4931, 0.0875], ["In", 0.2508, 0.7489, 0.0873], ["Ga", 0.4984, 0.9988, 0.0887], ["In", 0.7526, 0.2513, 0.09], ["Ga", 0.4952, 0.5011, 0.0894], ["In", 0.7537, 0.7494, 0.0893], ["P", 0.1095, 0.3665, 0.0385], ["P", 0.3888, 0.116, 0.0401], ["P", 0.133, 0.8861, 0.039], ["P", 0.3709, 0.6082, 0.0422], ["P", 0.6229, 0.3863, 0.0471], ["P", 0.8848, 0.1127, 0.0487], ["P", 0.61, 0.8681, 0.0435], ["P", 0.8936, 0.6273, 0.0432], ["Ga", 0.9936, 0.2185, 0.9992], ["In", 0.2844, 0.9901, 0.9802], ["Ga", 0.0311, 0.7378, 0.0015], ["In", 0.2335, 0.4947, 0.9861], ["Ga", 0.524, 0.2446, 0.0061], ["In", 0.7406, 0.0045, 0.0034], ["Ga", 0.4868, 0.74, 0.0023], ["In", 0.7189, 0.5456, 0.0029], ["O", 0.3415, 0.116, 0.9284], ["Hf", 0.5923, 0.0475, 0.529], ["O", 0.0507, 0.3473, 0.7127], ["O", 0.5241, 0.5508, 0.7119], ["O", 0.0822, 0.3791, 0.6146], ["O", 0.9482, 0.8898, 0.8714], ["O", 0.7518, 0.9918, 0.8151], ["Hf", 0.0063, 0.1868, 0.7339], ["La", 0.8976, 0.008, 0.6469], ["O", 0.6499, 0.6822, 0.8596], ["Hf", 0.0371, 0.7709, 0.8312], ["Hf", 0.8544, 0.3357, 0.8324], ["La", 0.2047, 0.4497, 0.8542], ["O", 0.9458, 0.6324, 0.6425], ["O", 0.8077, 0.2087, 0.6177], ["La", 0.7049, 0.9579, 0.742], ["Hf", 0.2788, 0.001, 0.6688], ["La", 0.6161, 0.8834, 0.8595], ["O", 0.166, 0.4648, 0.7836], ["O", 0.3896, 0.8326, 0.9681], ["La", 0.2476, 0.3004, 0.6488], ["O", 0.6828, 0.5694, 0.5616], ["Hf", 0.3715, 0.8681, 0.7915], ["O", 0.1976, 0.8417, 0.6642], ["O", 0.6681, 0.5827, 0.4722], ["O", 0.97, 0.4912, 0.4961], ["Hf", 0.8172, 0.2009, 0.555], ["O", 0.4164, 0.0575, 0.538], ["O", 0.2058, 0.1025, 0.6226], ["O", 0.8958, 0.8389, 0.6993], ["La", 0.8878, 0.3772, 0.6554], ["O", 0.0701, 0.113, 0.9605], ["O", 0.4415, 0.9905, 0.6479], ["La", 0.3217, 0.5163, 0.7364], ["O", 0.1363, 0.6078, 0.7108], ["O", 0.8648, 0.1832, 0.702], ["Hf", 0.9978, 0.9527, 0.9297], ["O", 0.1193, 0.5841, 0.567], ["La", 0.6034, 0.1693, 0.6428], ["O", 0.7057, 0.2779, 0.8042], ["O", 0.3196, 0.5271, 0.9235], ["O", 0.978, 0.2588, 0.544], ["Hf", 0.5692, 0.6832, 0.753], ["Hf", 0.807, 0.6882, 0.696], ["O", 0.3009, 0.1675, 0.7001], ["La", 0.0827, 0.727, 0.5172], ["Hf", 0.8305, 0.6494, 0.5952], ["O", 0.8318, 0.0176, 0.9452], ["O", 0.9213, 0.0411, 0.5716], ["O", 0.1832, 0.9004, 0.5488], ["Hf", 0.0595, 0.4189, 0.5533], ["O", 0.889, 0.4644, 0.7904], ["O", 0.8858, 0.4735, 0.5738], ["La", 0.5885, 0.8539, 0.6304], ["O", 0.775, 0.5207, 0.9425], ["O", 0.4153, 0.353, 0.873], ["O", 0.3887, 0.7018, 0.7654], ["O", 0.1656, 0.3496, 0.9406], ["La", 0.5263, 0.4926, 0.6388], ["La", 0.0938, 0.8441, 0.7323], ["O", 0.2038, 0.2443, 0.8718], ["O", 0.4353, 0.3128, 0.7598], ["La", 0.4288, 0.3148, 0.5448], ["O", 0.3954, 0.905, 0.4687], ["O", 0.3299, 0.9595, 0.7359], ["O", 0.8694, 0.5252, 0.7102], ["O", 0.5795, 0.1071, 0.4675], ["Hf", 0.9141, 0.0377, 0.8322], ["O", 0.0749, 0.0468, 0.7046], ["O", 0.0161, 0.6843, 0.7766], ["O", 0.5577, 0.8532, 0.7842], ["Hf", 0.331, 0.2927, 0.9241], ["La", 0.1576, 0.6372, 0.6392], ["O", 0.6106, 0.539, 0.7887], ["O", 0.4401, 0.3376, 0.9693], ["O", 0.4625, 0.8067, 0.5694], ["Hf", 0.794, 0.5067, 0.5164], ["O", 0.9559, 0.7949, 0.9538], ["La", 0.1167, 0.0979, 0.5536], ["O", 0.8635, 0.1928, 0.874], ["Hf", 0.825, 0.9031, 0.5399], ["Hf", 0.041, 0.2402, 0.9077], ["O", 0.0502, 0.0769, 0.8789], ["Hf", 0.7635, 0.6029, 0.8195], ["La", 0.5927, 0.5057, 0.908], ["O", 0.6366, 0.7812, 0.7033], ["O", 0.988, 0.9313, 0.7905], ["La", 0.2833, 0.7276, 0.9155], ["O", 0.7749, 0.0813, 0.5104], ["O", 0.1224, 0.0949, 0.4777], ["O", 0.1326, 0.6581, 0.868], ["O", 0.6431, 0.3065, 0.9042], ["O", 0.5724, 0.1254, 0.7268], ["O", 0.5822, 0.6411, 0.9706], ["O", 0.8409, 0.8276, 0.599], ["Hf", 0.7431, 0.1786, 0.926], ["O", 0.6363, 0.0739, 0.8895], ["O", 0.8659, 0.6977, 0.5315], ["La", 0.2548, 0.0392, 0.8677], ["O", 0.1213, 0.6349, 0.9671], ["O", 0.4701, 0.4417, 0.4896], ["O", 0.7625, 0.4647, 0.8596], ["O", 0.4333, 0.4999, 0.5739], ["O", 0.1999, 0.8487, 0.8087], ["O", 0.403, 0.068, 0.8073], ["La", 0.6341, 0.3724, 0.7438], ["La", 0.5513, 0.216, 0.8466], ["O", 0.4427, 0.2959, 0.6215], ["O", 0.6644, 0.3589, 0.6688], ["O", 0.0037, 0.3917, 0.8724], ["O", 0.7081, 0.9951, 0.6662], ["O", 0.1798, 0.9127, 0.9259], ["O", 0.4041, 0.8629, 0.8563], ["O", 0.9035, 0.2703, 0.9521], ["O", 0.6794, 0.8593, 0.505], ["O", 0.3143, 0.4983, 0.6632], ["O", 0.7074, 0.6481, 0.6423], ["O", 0.6163, 0.2018, 0.5589], ["O", 0.6753, 0.9746, 0.5777], ["O", 0.2087, 0.3143, 0.5243], ["O", 0.8997, 0.6699, 0.8522], ["Hf", 0.4117, 0.1389, 0.7479], ["O", 0.9544, 0.1889, 0.7949], ["La", 0.4967, 0.6302, 0.5276], ["O", 0.135, 0.6335, 0.4558], ["La", 0.9452, 0.5793, 0.9154], ["Hf", 0.3491, 0.8895, 0.5321], ["O", 0.6485, 0.1584, 0.981], ["O", 0.9537, 0.9036, 0.4934], ["Hf", 0.0213, 0.5189, 0.75], ["O", 0.7573, 0.6964, 0.7614], ["O", 0.763, 0.3333, 0.5068], ["O", 0.3069, 0.7252, 0.5072]]}, "structure_after_r2scan": {"lattice_angstrom": [[11.355, 0.0, 0.0], [0.0, 11.355, 0.0], [0.0, 0.0, 31.789]], "sites_fractional": [["Ga", 0.0158, 0.0005, 0.4487], ["In", 0.206, 0.2528, 0.4591], ["Ga", 0.0166, 0.531, 0.4412], ["In", 0.2798, 0.7502, 0.4417], ["Ga", 0.4799, 0.0086, 0.4363], ["In", 0.7297, 0.2109, 0.4565], ["Ga", 0.5389, 0.4886, 0.4417], ["In", 0.7265, 0.7575, 0.454], ["P", 0.1077, 0.3777, 0.4035], ["P", 0.3641, 0.1515, 0.404], ["P", 0.1248, 0.8733, 0.4029], ["P", 0.4102, 0.6175, 0.4011], ["P", 0.6342, 0.3531, 0.4008], ["P", 0.8873, 0.1227, 0.4073], ["P", 0.6088, 0.877, 0.4], ["P", 0.8759, 0.6456, 0.4045], ["Ga", 0.9961, 0.2473, 0.3585], ["In", 0.2509, 0.0063, 0.3581], ["Ga", 0.0024, 0.7546, 0.3581], ["In", 0.254, 0.5002, 0.3593], ["Ga", 0.4974, 0.2509, 0.3574], ["In", 0.7534, 0.0015, 0.3585], ["Ga", 0.5039, 0.7511, 0.355], ["In", 0.7543, 0.5033, 0.3587], ["P", 0.1144, 0.125, 0.3125], ["P", 0.3856, 0.375, 0.3125], ["P", 0.1144, 0.625, 0.3125], ["P", 0.3856, 0.875, 0.3125], ["P", 0.6144, 0.125, 0.3125], ["P", 0.8856, 0.375, 0.3125], ["P", 0.6144, 0.625, 0.3125], ["P", 0.8856, 0.875, 0.3125], ["Ga", 0.0, 0.0, 0.2679], ["In", 0.25, 0.25, 0.2679], ["Ga", 0.0, 0.5, 0.2679], ["In", 0.25, 0.75, 0.2679], ["Ga", 0.5, 0.0, 0.2679], ["In", 0.75, 0.25, 0.2679], ["Ga", 0.5, 0.5, 0.2679], ["In", 0.75, 0.75, 0.2679], ["P", 0.1144, 0.375, 0.2232], ["P", 0.3856, 0.125, 0.2232], ["P", 0.1144, 0.875, 0.2232], ["P", 0.3856, 0.625, 0.2232], ["P", 0.6144, 0.375, 0.2232], ["P", 0.8856, 0.125, 0.2232], ["P", 0.6144, 0.875, 0.2232], ["P", 0.8856, 0.625, 0.2232], ["Ga", 0.0, 0.25, 0.1786], ["In", 0.25, 0.0, 0.1786], ["Ga", 0.0, 0.75, 0.1786], ["In", 0.25, 0.5, 0.1786], ["Ga", 0.5, 0.25, 0.1786], ["In", 0.75, 0.0, 0.1786], ["Ga", 0.5, 0.75, 0.1786], ["In", 0.75, 0.5, 0.1786], ["P", 0.1144, 0.125, 0.1339], ["P", 0.3856, 0.375, 0.1339], ["P", 0.1144, 0.625, 0.1339], ["P", 0.3856, 0.875, 0.1339], ["P", 0.6144, 0.125, 0.1339], ["P", 0.8856, 0.375, 0.1339], ["P", 0.6144, 0.625, 0.1339], ["P", 0.8856, 0.875, 0.1339], ["Ga", 0.0078, 0.9933, 0.089], ["In", 0.2484, 0.2498, 0.0855], ["Ga", 0.0015, 0.4946, 0.0875], ["In", 0.2484, 0.751, 0.0873], ["Ga", 0.4974, 0.9998, 0.0889], ["In", 0.751, 0.252, 0.0901], ["Ga", 0.4938, 0.502, 0.0897], ["In", 0.752, 0.7516, 0.0893], ["P", 0.1062, 0.368, 0.0385], ["P", 0.3848, 0.1156, 0.0412], ["P", 0.1301, 0.8883, 0.0389], ["P", 0.3681, 0.609, 0.0434], ["P", 0.6196, 0.3863, 0.0475], ["P", 0.8803, 0.1117, 0.0487], ["P", 0.6079, 0.8701, 0.0437], ["P", 0.8924, 0.6306, 0.0437], ["Ga", 0.9862, 0.2196, 0.9995], ["In", 0.2776, 0.9925, 0.9806], ["Ga", 0.0267, 0.7431, 0.0003], ["In", 0.2325, 0.498, 0.9867], ["Ga", 0.5162, 0.2464, 0.0074], ["In", 0.7355, 0.0068, 0.0022], ["Ga", 0.4819, 0.7427, 0.0038], ["In", 0.7152, 0.5484, 0.0051], ["O", 0.3322, 0.1169, 0.9295], ["Hf", 0.59, 0.0443, 0.53], ["O", 0.0058, 0.3422, 0.7163], ["O", 0.5137, 0.5598, 0.7135], ["O", 0.0777, 0.3985, 0.6159], ["O", 0.9583, 0.899, 0.8636], ["O", 0.7484, 0.9987, 0.8155], ["Hf", 0.9819, 0.167, 0.7375], ["La", 0.888, 0.0076, 0.6455], ["O", 0.6409, 0.6962, 0.8623], ["Hf", 0.038, 0.7582, 0.8332], ["Hf", 0.8423, 0.3469, 0.8338], ["La", 0.1982, 0.4468, 0.8527], ["O", 0.9258, 0.6231, 0.6433], ["O", 0.8056, 0.2158, 0.6206], ["La", 0.7022, 0.9735, 0.7403], ["Hf", 0.2566, 0.0106, 0.6692], ["La", 0.6006, 0.895, 0.8577], ["O", 0.1513, 0.4649, 0.783], ["O", 0.3843, 0.8354, 0.9698], ["La", 0.2425, 0.3062, 0.6463], ["O", 0.6745, 0.5709, 0.5616], ["Hf", 0.355, 0.8764, 0.7906], ["O", 0.1819, 0.8461, 0.6661], ["O", 0.6594, 0.583, 0.4724], ["O", 0.9648, 0.4915, 0.4961], ["Hf", 0.8114, 0.2058, 0.5571], ["O", 0.4139, 0.0567, 0.5387], ["O", 0.1965, 0.1122, 0.6205], ["O", 0.8833, 0.8419, 0.6991], ["La", 0.8811, 0.3965, 0.6547], ["O", 0.0605, 0.1139, 0.9605], ["O", 0.4223, 0.9968, 0.6502], ["La", 0.308, 0.5248, 0.7364], ["O", 0.1162, 0.5988, 0.7102], ["O", 0.8339, 0.1381, 0.7124], ["Hf", 0.9892, 0.9575, 0.9269], ["O", 0.1057, 0.5957, 0.567], ["La", 0.5984, 0.1782, 0.6456], ["O", 0.6922, 0.2912, 0.8057], ["O", 0.3222, 0.538, 0.9267], ["O", 0.9717, 0.2681, 0.5471], ["Hf", 0.556, 0.6949, 0.7546], ["Hf", 0.7891, 0.6957, 0.6964], ["O", 0.2878, 0.179, 0.7003], ["La", 0.0735, 0.7338, 0.516], ["Hf", 0.8208, 0.6554, 0.5936], ["O", 0.8227, 0.0203, 0.943], ["O", 0.914, 0.0501, 0.5714], ["O", 0.1759, 0.9058, 0.5473], ["Hf", 0.0537, 0.4268, 0.5531], ["O", 0.873, 0.4811, 0.7934], ["O", 0.8789, 0.4816, 0.5733], ["La", 0.5649, 0.8616, 0.6323], ["O", 0.7682, 0.5226, 0.9448], ["O", 0.4001, 0.3598, 0.8745], ["O", 0.372, 0.7101, 0.7658], ["O", 0.1578, 0.3552, 0.9416], ["La", 0.5173, 0.5007, 0.6389], ["La", 0.0789, 0.8571, 0.7329], ["O", 0.194, 0.2465, 0.8737], ["O", 0.4256, 0.3197, 0.7629], ["La", 0.4282, 0.3143, 0.5448], ["O", 0.3907, 0.906, 0.4688], ["O", 0.3073, 0.9695, 0.737], ["O", 0.8445, 0.532, 0.7126], ["O", 0.5748, 0.1081, 0.4692], ["Hf", 0.907, 0.0575, 0.8304], ["O", 0.067, 0.0547, 0.6969], ["O", 0.0056, 0.691, 0.777], ["O", 0.5394, 0.8644, 0.7844], ["Hf", 0.3202, 0.2927, 0.9257], ["La", 0.1412, 0.639, 0.6394], ["O", 0.5987, 0.5532, 0.7914], ["O", 0.4216, 0.3366, 0.9731], ["O", 0.452, 0.806, 0.5698], ["Hf", 0.7864, 0.5103, 0.5158], ["O", 0.95, 0.8002, 0.9524], ["La", 0.1097, 0.1037, 0.5522], ["O", 0.8499, 0.2014, 0.8749], ["Hf", 0.8227, 0.9086, 0.5387], ["Hf", 0.0293, 0.2474, 0.9089], ["O", 0.0368, 0.0877, 0.8792], ["Hf", 0.7541, 0.6155, 0.8215], ["La", 0.5858, 0.5173, 0.9094], ["O", 0.6225, 0.7869, 0.7042], ["O", 0.9786, 0.0074, 0.7756], ["La", 0.2789, 0.7318, 0.917], ["O", 0.7701, 0.086, 0.5116], ["O", 0.1191, 0.1007, 0.4766], ["O", 0.133, 0.6506, 0.8682], ["O", 0.63, 0.3142, 0.9058], ["O", 0.5579, 0.1326, 0.7266], ["O", 0.5795, 0.6443, 0.9733], ["O", 0.8694, 0.8273, 0.5943], ["Hf", 0.7288, 0.1839, 0.9255], ["O", 0.6214, 0.0835, 0.8891], ["O", 0.8501, 0.6977, 0.5268], ["La", 0.2422, 0.0419, 0.8677], ["O", 0.1167, 0.6376, 0.9678], ["O", 0.4622, 0.4405, 0.4889], ["O", 0.7496, 0.478, 0.862], ["O", 0.4262, 0.5014, 0.5735], ["O", 0.1774, 0.8615, 0.8076], ["O", 0.3896, 0.0771, 0.8079], ["La", 0.6244, 0.3879, 0.7452], ["La", 0.5362, 0.2283, 0.8458], ["O", 0.4382, 0.3026, 0.6218], ["O", 0.6569, 0.3695, 0.6701], ["O", 0.9947, 0.3982, 0.874], ["O", 0.6931, 0.9962, 0.6641], ["O", 0.1699, 0.9168, 0.9261], ["O", 0.3839, 0.8676, 0.8559], ["O", 0.8948, 0.2754, 0.9537], ["O", 0.6739, 0.8668, 0.5042], ["O", 0.3069, 0.506, 0.6635], ["O", 0.6953, 0.6682, 0.6399], ["O", 0.6126, 0.1981, 0.5618], ["O", 0.6752, 0.9647, 0.5779], ["O", 0.204, 0.3164, 0.5263], ["O", 0.8931, 0.6754, 0.8559], ["Hf", 0.3982, 0.1487, 0.748], ["O", 0.9417, 0.2207, 0.7989], ["La", 0.4872, 0.6306, 0.5268], ["O", 0.131, 0.6347, 0.4565], ["La", 0.9373, 0.5775, 0.9177], ["Hf", 0.3422, 0.8915, 0.5318], ["O", 0.6403, 0.1604, 0.9818], ["O", 0.9495, 0.9103, 0.4921], ["Hf", 0.0035, 0.5135, 0.7499], ["O", 0.7435, 0.7104, 0.7635], ["O", 0.756, 0.3354, 0.5081], ["O", 0.2997, 0.7277, 0.5073]]}, "definitions": "The barrier for holes is the channel's valence edge less the insulator's, and that for electrons is the insulator's conduction edge less the channel's. By our own rule, the glass's valence edge passes over one filled level for every 20 anions, which in oxides usually puts it 0.2 to 0.7 eV under the highest, and with nitrogen can put it further. Its conduction edge passes over up to as many empty levels that are spread over fewer than ten atoms.", "run_times": ["r²SCAN and HSE06 on the channel's crystal in our DFT code (8 atoms): 85 s on 16 vCPUs (Intel Xeon).", "melt, quench and vibrations of the glass with PET-MAD, 6 runs (99 atoms): 818 to 2,254 s each on 4 vCPUs (AMD EPYC, Intel Xeon).", "r²SCAN relaxation of the glass in our DFT code, 6 runs (99 atoms): 129 to 934 s each on 16 vCPUs (AMD EPYC, Intel Xeon).", "levels of the glass in our DFT code, once with HSE06 and twice with dielectric-dependent PBE0, 6 runs (99 atoms): 466 to 1,230 s each on 16 vCPUs (AMD EPYC, Intel Xeon).", "melt and quench of the insulator on the channel with PET-MAD, 10 runs (221 atoms): 504 to 1,746 s each on 16 vCPUs (AMD EPYC, Intel Xeon).", "r²SCAN relaxation of the stack in our DFT code, 10 runs (221 atoms): 222 to 866 s each on 16 vCPUs (AMD EPYC, Intel Xeon)."]}